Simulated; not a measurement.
{"title": "A matched pair for the selective deposition of Mo: Mo(CO)₆, with EtOH as the inhibitor, on TiN(100) and on SiO₂", "precursor": "Mo(CO)₆ [hexacarbonylmolybdenum]", "inhibitor": "EtOH [ethanol]", "co-reactant": "H₂ [hydrogen]", "series": ["Selective deposition: each precursor, after EtOH [ethanol], on two surfaces. The first is bare TiN(100), and the second is amorphous SiO₂ with 4.1 OH per nm²", "Selective deposition: Mo(CO)₆ [hexacarbonylmolybdenum], after each inhibitor, on two surfaces. The first is bare TiN(100), and the second is amorphous SiO₂ with 4.1 OH per nm²"], "method": "Plane-wave PAW DFT, on periodic slabs. Learned potentials quenched any glass and proposed the poses and paths, and r²SCAN+rVV10 refined the lowest, so it gives the structures, bond lengths and charges. The other functionals' energies are single points on those structures, with hybrids only where the slab has a gap. A lower pose or path may exist, and only a few sorts of first reaction were searched. On a layer those were up to three sorts at what is left of the surface, and one attack on the inhibitor.", "known_errors": "Such calculations failed our test of whether they predict a measured selectivity. A kinetic rule, which we fixed beforehand, turned their energies into a call of growth on one surface, on the other, or with no selectivity. It was right for 22 of 50 published cases (44%), where always saying “no selectivity” is right for 25. Of the 25 selective cases it got 6 and had 3 backwards, and it called 9 of the other 25 selective. Where all the functionals agreed it was right for 19 of 38. On 24 further cases it got 11, as does that same guess. This tests the slabs, the energies and that rule together, and says nothing of any one energy's accuracy. The simpler comparisons of rates that are given here weren't tested themselves, and neither they nor the methods' agreement should be read as a forecast of whether or where a film grows. Each surface is one small, ideal patch, which is taken to stay as it is. A rate is that of the most reactive site that was found, however scarce, so a face with few such sites can seem as reactive as one with many. Steps, grain boundaries, dirt, later reactions, the precursor's decomposition in the gas and the growth of nuclei are left out, so a ratio of first steps' rates isn't a film's selectivity. This method's transition states missed our check against measurements: r²SCAN+rVV10 put 18 of 19, mostly of small molecules on silicon and metals, lower against the gas than experiments do, and was off by 0.38 eV on average (76% of their mean size, or 3.7 decades in a rate at 250 °C), and rev-vdW-DF2 by 0.30 eV (59%). A second check judged r²SCAN+rVV10's mean errors by pass marks that we fixed beforehand. Its measurements are mostly of small molecules, and its desorptions mostly of weakly bound ones, near 200 K. The 55 free-energy barriers to desorption from metals were 22% off, mostly too high, which passes, but is no better than guessing one value for all (rev-vdW-DF2 was 30% off, mostly too low, and misses). Without Au and Ag r²SCAN+rVV10's error is 32%, which would miss. The 31 on bare oxides and graphite were 18% off, which passes (rev-vdW-DF2 was 29% off, and misses). The 20 prefactors of desorption were 1.5 decades off, mostly too high, which only just passes, but is no better than guessing one value for all. The 16 free-energy barriers to a first reaction on metals were 26% off, mostly too low, which misses (rev-vdW-DF2 was 26% off, mostly too low, and misses). The 14 free-energy barriers to a layer's decomposition on metals were 51% off, mostly too high, which misses, and is no better than guessing one value for all (rev-vdW-DF2 was 50% off, and misses). The worst was four times too high, in a perfect layer that left its fragments no free site, and 3 more layers gave no value. The 10 chances that a precursor reacts at a collision were 4.2 decades off, too high in 8, which misses, and is no better than guessing one value for all (rev-vdW-DF2 was 4.0 decades off, too high in 8, and misses). About half of those references are our estimates from the dose that saturates a face, whereas the calculation is for its best site. The 12 chances that H₂ or CH₄ reacts at a collision with a metal were 1.6 decades off, too high in 12, which passes (rev-vdW-DF2 was 1.0 decades off, too high in 10, and passes). The 43 full layers' densities were 27% off, which misses. On metals the outcome was right for 42 of 43 molecules that react on heating, and 18 of 27 that leave whole, which misses. Another 5 of its slowest cases hadn't ended. No rate was checked for a precursor of Mo, Ru or Hf, on a native oxide, or for any precursor on a layer. The SiO₂ slab isn't in its lowest form. The values here count from the slab as it was prepared, unless they say otherwise.", "definitions": "Energies are electronic ones, in eV, with no zero-point term. A binding energy, a top and a reaction energy count from the surface and the molecule apart, and are negative where they lie lower. A reaction's top is its highest saddle, or what stands in for one, and its products may lie higher still. Its barrier is that top above the whole molecule's bound state, as it's given. No barrier was searched between that state and the gas or a path's start, so the desorption barrier is taken as the binding's size. A reaction's values are those of the site where its path was followed, and its product may lie lower at another. A table of the fastest reaction's rates takes each method's own fastest at each temperature. But on a layer each reaction's way in from the gas was followed too, and gives the top where it's the harder step. A layer's loss counts from the intact layer, with any co-reactant apart. It's that of one of the better-held molecules, so a weaker one may go sooner, and the last ones later. A method that has no value for it is given r²SCAN+rVV10's in the fates. Those and the uptakes are a freshly dosed layer's, before any co-reactant. A star marks what is bound to the surface, and ·H a molecule or ligand that has taken up a hydrogen.", "rates": {"about": "Rates are by transition-state theory, from each named method's energies on r²SCAN+rVV10's structures, with a value for each temperature. The spread is the range of the methods' logarithms. rev-vdW-DF2 and optB88-vdW are close kin, so their agreement shows little. Gases are ideal, with their translation, rigid rotation, symmetry number and spin. Calculated vibrations are r²SCAN+rVV10's harmonic ones, of the whole molecule and of the surface's light atoms that it engages. A small imaginary one counts as real, and any under 50 cm⁻¹ is raised to that. Estimated vibrations come from a rule of ours, which turns a gas's rigid motions into soft vibrations and is fitted to calculated ones, so their prefactors are only typical ones. On 919 calculated states, most of them outside that fit, it misses the free energy's thermal part by 12% on average (about 13-fold in a rate at 280 °C), and by far more with bulky ligands, so it's shifted to match a like calculated state where there is one. For a bulky precursor that is bonded or reacting on an insulator's layer, that shift instead comes from fits of ours to how tightly its structure is held, made on about 4,000 calculated states. With each face left out in turn, they miss those states' thermal part by 5% on average (about threefold in a rate at 250 °C). They're less sure in the most crowded states, and at a top that is no saddle. On a conductor's layer the same fits are used, and are less sure, since they were made on insulators. They're corrected there by half of their mean miss on the clean face, for that precursor or else for others. Every site is taken to cover 0.2 nm², to match the calculated one, to ignore its neighbours and to trap each molecule that strikes it while it's empty. Desorption follows from that by detailed balance. “At once” marks a constant over kT/h, about 10¹³ s⁻¹, where this theory fails and no spread is given. A reaction's rate is how fast an unreacted site is converted for good, if that were its only reaction. A product can fall back until its by-product leaves, or until a further step uses it up, which is assumed to take a second. Only the time that a site spends unreacted is counted, so a rate can exceed that step's. A layer's group that leaves as a molecule counts as lost only once it's in the gas. An H atom that splits off an arriving molecule on a metal is assumed not to return. The rate includes the wait for a molecule, so it can't exceed the collisions, and methods that all reach that limit may still differ on the barrier. Tunnelling, other conformers and a weakly bound molecule's free gliding are left out, so the spread isn't the whole error. These are single steps on an ideal face, and not rates of growth.", "celsius": [150, 250, 350], "pressures_Pa": {"precursor": 10, "inhibitor": 100, "co-reactant": 100}}, "surfaces": {"TiN(100)": {"is": "bare TiN(100)", "work_function_eV": {"r²SCAN+rVV10": 2.79}}, "SiO₂": {"is": "amorphous SiO₂ with 4.1 OH per nm²", "note": "This is one patch of 1.5 nm² of one glass, whose sites differ from each other and from other patches'. It has strained small rings, and hollows about 5 Å deep.", "slab's_band_edges_from_the_vacuum_eV": {"r²SCAN+rVV10": {"highest_filled": -8.15, "lowest_empty": -1.93}, "HSE06-D3(BJ)": {"highest_filled": -9.09, "lowest_empty": -1.75}}}}, "precursor_on_the_clean_surfaces": {"TiN(100)": {"whole_molecule": {"held_by": "2 bonds between its C and the face's Ti and 4 bonds between its O and the face's Ti", "shortest_distances_Å": {"its C to the face's Ti": 2.12, "its O to the face's Ti": 2.11}, "its_most_stretched_bond": "Mo–C, by 9%", "bader_charge_of_the_bound_molecule_e": -1.31, "binding_energy_eV": {"r²SCAN+rVV10": -1.66, "rev-vdW-DF2": -1.1, "optB88-vdW": -1.33, "spread": "0.56 eV (34%)"}, "vibrations": "calculated", "desorption": {"log10_rate_constant_per_second": {"r²SCAN+rVV10": [0.3, 4.0, 6.5], "rev-vdW-DF2": [7.0, 11.0], "optB88-vdW": [4.2, 7.2, 9.1]}}}, "fastest_reaction_by_r²SCAN+rVV10_at_250_C": {"equation": "Mo(CO)₆ → Mo(CO)₅* + CO* (one of its paths)", "doubts": ["Some of these results are doubtful; see the notes after them."], "sort": "scission of its Mo–CO bond", "lengths_at_its_top_Å": {"Mo–C, parting": 2.5}, "bader_charge_of_the_gas's_atoms_at_its_end_e": -1.59, "reaction_energy_eV": {"r²SCAN+rVV10": -2.49, "rev-vdW-DF2": -1.81, "optB88-vdW": -2.11, "spread": "0.68 eV (27%)"}, "vibrations": "calculated", "log10_prefactor_per_second_at_250_C": 13.7, "notes_on_the_results": {"doubts": ["Its saddle is DFT's version of a proposed path's top, and wasn't joined to the reactants and the product, so a higher one may lie on the way.", "Its reaction energy is that of a lower form of the product, to which no way was calculated."]}}, "other_reactions": [{"equation": "Mo(CO)₆ → MoC₆O₆*, with new covalent bonds", "no_result": "DFT followed it, but its top, its product or its rate was unsound, so its values are left out. As calculated it wasn't clearly faster than those that are given, though it might be."}, {"equation": "Mo(CO)₆ → Mo(CO)₅* + CO* (one of its paths)", "doubts": ["Some of these results are doubtful; see the notes after them."], "r²SCAN+rVV10": {"reaction_energy_eV": -2.49}, "notes_on_the_results": {"doubts": ["Its saddle is very loose, or another motion's.", "Its reaction energy is that of a lower form of the product, to which no way was calculated."]}}]}, "SiO₂": {"cell": "1.45 nm², 101 atoms before the gas, 1×1 k-points and 540 eV", "whole_molecule": {"held_by": "2 hydrogen bonds between its O and the face's H", "shortest_distances_Å": {"its O to the face's H": 1.9}, "bader_charge_of_the_bound_molecule_e": 0.0, "binding_energy_eV": {"r²SCAN+rVV10": -0.76, "rev-vdW-DF2": -0.64, "optB88-vdW": -0.95, "HSE06-D3(BJ)": -0.89, "ωB97M-V": -0.78, "spread": "0.31 eV (41%)"}, "vibrations": "calculated", "desorption": {"log10_prefactor_per_second_at_250_C": 17.6, "log10_rate_constant_per_second": {"r²SCAN+rVV10": [9.9, 11.4, 12.3], "rev-vdW-DF2": [11.3, 12.5, "at once"], "optB88-vdW": [7.5, 9.5, 10.8], "HSE06-D3(BJ)": [8.3, 10.1, 11.3], "ωB97M-V": [9.6, 12.2]}}}, "fastest_reaction_by_r²SCAN+rVV10_at_250_C": {"equation": "Mo(CO)₆ → Mo(CO)₅* + CO", "sort": "loss of its CO to the gas", "lengths_at_its_top_Å": {"Mo–C, parting": 3.02, "Mo–O, forming": 2.88}, "reaction_energy_with_the_by_product_in_the_gas_eV": {"r²SCAN+rVV10": 0.25, "rev-vdW-DF2": 0.41, "optB88-vdW": 0.06, "HSE06-D3(BJ)": 0.16, "ωB97M-V": 0.05, "spread": "0.36 eV (144%)"}, "desorption_barrier_of_the_by_product_eV": {"r²SCAN+rVV10": 0.11, "rev-vdW-DF2": 0.09, "optB88-vdW": 0.14, "HSE06-D3(BJ)": 0.12, "ωB97M-V": 0.11, "spread": "0.05 eV (45%)"}, "vibrations": "calculated"}}}, "inhibitor_on_the_clean_surfaces": {"TiN(100)": {"whole_molecule": {"held_by": "1 bond between its O and the face's Ti and 1 hydrogen bond between its H and the face's N", "shortest_distances_Å": {"its O to the face's Ti": 2.28, "its H to the face's N": 2.18}, "bader_charge_of_the_bound_molecule_e": -0.03, "binding_energy_eV": {"r²SCAN+rVV10": -0.9, "rev-vdW-DF2": -0.77, "optB88-vdW": -0.86, "spread": "0.13 eV (14%)"}, "vibrations": "calculated", "desorption": {"log10_prefactor_per_second_at_250_C": 16.7, "log10_rate_constant_per_second": {"r²SCAN+rVV10": [7.2, 9.0, 10.2], "rev-vdW-DF2": [8.7, 10.2, 11.2], "optB88-vdW": [7.6, 10.5]}}}, "fastest_reaction_by_r²SCAN+rVV10_at_250_C": {"equation": "EtOH → OEt* + H*, by O–H scission, with the H going to the face's N", "doubts": ["Some of these results are doubtful; see the notes after them."], "sort": "scission of its O–H bond at the face's N", "lengths_at_its_top_Å": {"O–H, parting": 1.27, "H–N, forming": 1.26}, "bader_charge_of_the_gas's_atoms_at_its_end_e": -0.27, "vibrations": "calculated", "log10_prefactor_per_second_at_250_C": 12.6, "notes_on_the_results": {"doubts": ["By r²SCAN+rVV10 at 250 °C its H could return within a second, so its rate holds only if that H is carried off."]}}, "other_reactions": [{"equation": "EtOH → C₂H₅O* + H*, by C–H scission, with the H going to the face's N", "notes_on_the_results": {"doubts": ["At 250 °C its product mostly falls back."]}}, {"equation": "EtOH → C₂H₅O* + H*, by C–H scission, on the face's metal atoms"}]}, "SiO₂": {"cell": "1.45 nm², 101 atoms before the gas, 1×1 k-points and 540 eV", "whole_molecule": {"held_by": "1 hydrogen bond between its O and the face's H and 1 hydrogen bond between its H and the face's O", "shortest_distances_Å": {"its O to the face's H": 1.59, "its H to the face's O": 1.91}, "bader_charge_of_the_bound_molecule_e": 0.04, "binding_energy_eV": {"r²SCAN+rVV10": -1.0, "rev-vdW-DF2": -0.98, "optB88-vdW": -1.11, "HSE06-D3(BJ)": -1.01, "ωB97M-V": -0.96, "spread": "0.15 eV (15%)"}, "vibrations": "calculated", "desorption": {"log10_prefactor_per_second_at_250_C": 17.0, "log10_rate_constant_per_second": {"r²SCAN+rVV10": [6.3, 8.3, 9.7], "rev-vdW-DF2": [6.5, 8.5, 9.9], "optB88-vdW": [5.0, 7.3, 8.8], "HSE06-D3(BJ)": [6.1, 8.2, 9.6], "ωB97M-V": [6.7, 8.7, 10.0], "spread": [1.7, 1.4, 1.2]}}}, "fastest_reaction_by_r²SCAN+rVV10_at_250_C": {"equation": "OH* + EtOH → OEt* + H₂O", "doubts": ["Some of these results are doubtful; see the notes after them."], "sort": "condensation of its O–H with the face's O–H group", "lengths_at_its_top_Å": {"O–H, parting": 1.16, "Si–O, forming": 1.79, "H–O, forming": 1.18}, "reaction_energy_with_the_by_product_in_the_gas_eV": {"r²SCAN+rVV10": -0.16, "rev-vdW-DF2": -0.16, "optB88-vdW": -0.21, "HSE06-D3(BJ)": -0.16, "ωB97M-V": -0.19, "spread": "0.05 eV (31%)"}, "desorption_barrier_of_the_by_product_eV": "The products lie under 0.1 eV higher apart than where the path ended, which may be a strained state.", "vibrations": "calculated", "log10_prefactor_per_second_at_250_C": 11.5, "notes_on_the_results": {"doubts": ["A stretch of its way has no located saddle, and a higher one may lie there.", "One of its bonds parts where no saddle was located, so its saddle is that of another stage."]}}, "other_reactions": [{"equation": "EtOH → OEt* + H*, by O–H scission, opening one of the face's Si–O bonds", "notes_on_the_results": {"doubts": ["At 250 °C its product mostly falls back.", "A path with a saddle 0.37 eV lower was passed over, for its poorer product or its other stages."]}}]}}, "inhibitor_layers": {"TiN(100)": {"form": "a layer of C₂H₅O from EtOH, held by O–Ti bonds (EtOH → C₂H₅O* + ½ H₂)", "molecules_in_the_cell": 12, "molecules_per_nm2": 6.7, "bonds_to_the_face": {"O–Ti": {"for_each_molecule": 1.0, "mean_Å": 1.82}}, "share_of_the_face_hidden_from_above": 0.98, "widest_opening_from_above_Å": 0.5, "widest_opening_with_one_missing_Å": 2.6, "energy_of_adding_the_first_eV": {"r²SCAN+rVV10": -1.43, "rev-vdW-DF2": -1.22, "optB88-vdW": -1.38, "spread": "0.21 eV (15%)"}, "loss_by_heat": {"equation": "C₂H₅O* → C₂H₅* + O*", "doubts": ["Some of these results are doubtful; see the notes after them."], "reaction_energy_eV": {"r²SCAN+rVV10": 0.72, "rev-vdW-DF2": 0.97, "optB88-vdW": 0.84, "spread": "0.25 eV (35%)"}, "vibrations": "calculated and estimated", "log10_rate_of_crossing_its_top_per_molecule_per_second": {"r²SCAN+rVV10": [-9.0, -4.7, -1.7], "rev-vdW-DF2": [-9.2, -4.8, -1.8], "optB88-vdW": [-8.1, -3.9, -1.1], "spread": [1.1, 0.9, 0.7]}, "notes_on_the_results": {"doubts": ["By r²SCAN+rVV10 at 250 °C its product mostly falls back, so its rate of crossing is an upper limit on its decomposing by this path.", "In C₂H₅O* → C₂H₅* + O* nothing was followed to the gas. Its products lie where the path ended, which may be far above their lowest places. So the molecule may decompose nearly as fast as it crosses that top."]}}, "loss_by_H₂": {"equation": "C₂H₅O* + H₂ → EtOH + H*", "note": "In r²SCAN+rVV10 its top is crossed far faster than this, and the rate is set by the escape of what leaves.", "reaction_energy_with_the_by_product_adsorbed_eV": {"r²SCAN+rVV10": 0.4, "rev-vdW-DF2": 0.48, "optB88-vdW": 0.53, "spread": "0.13 eV (32%)"}, "reaction_energy_with_the_by_product_in_the_gas_eV": {"r²SCAN+rVV10": 2.13, "rev-vdW-DF2": 2.01, "optB88-vdW": 2.23, "spread": "0.22 eV (10%)"}, "vibrations": "calculated", "log10_rate_per_molecule_per_second": {"rev-vdW-DF2": [-15.9, -11.3, -8.1], "optB88-vdW": [-18.5, -13.4, -9.9]}}}, "SiO₂": {"form": "a layer of C₂H₅O from EtOH, held by O–Si bonds, in place of some of the face's OH (EtOH + OH* → C₂H₅O* + H₂O)", "molecules_in_the_cell": 5, "molecules_per_nm2": 3.4, "height_Å": 2.1, "bonds_to_the_face": {"O–Si": {"for_each_molecule": 1.0, "mean_Å": 1.61}}, "hydrogen_bonds": {"the face's O–H to its O": {"for_each_molecule": 0.2, "mean_Å": 2.04}}, "share_of_the_face_hidden_from_above": 0.62, "widest_opening_from_above_Å": 4.2, "widest_opening_with_one_missing_Å": 4.8, "face's_protons_left_in_the_cell": {"O–H": 1}, "energy_of_adding_the_first_eV": {"r²SCAN+rVV10": -0.2, "rev-vdW-DF2": -0.21, "optB88-vdW": -0.29, "HSE06-D3(BJ)": -0.23, "ωB97M-V": -0.24, "spread": "0.09 eV (45%)"}, "loss_by_heat": {"equation": "C₂H₅O* + H* → EtOH", "doubts": ["Some of these results are doubtful; see the notes after them."], "reaction_energy_with_the_by_product_in_the_gas_eV": {"r²SCAN+rVV10": 2.22, "rev-vdW-DF2": 2.04, "optB88-vdW": 2.22, "HSE06-D3(BJ)": 2.13, "ωB97M-V": 2.23, "spread": "0.19 eV (9%)"}, "vibrations": "calculated", "log10_rate_per_molecule_per_second": {"r²SCAN+rVV10": [-8.2, -3.4, -0.4], "rev-vdW-DF2": [-6.0, -1.8, 0.8], "optB88-vdW": [-8.2, -3.4, -0.2], "HSE06-D3(BJ)": [-7.1, -2.7, 0.0], "ωB97M-V": [-8.3, -3.6, -0.7], "spread": [2.3, 1.8, 1.5]}, "notes_on_the_results": {"doubts": ["Another proposed path, which might be lower, came to nothing in DFT.", "The step C₂H₅O* + H* → EtOH uses up a cell's 1 remaining acidic H, so by itself it can take at most 1 of its 5 molecules, and only thins the layer."]}}, "loss_by_H₂": {"equation": "C₂H₅O* + H₂ → EtOH + H*", "doubts": ["Some of these results are doubtful; see the notes after them."], "reaction_energy_with_the_by_product_in_the_gas_eV": {"r²SCAN+rVV10": 1.33, "rev-vdW-DF2": 1.22, "optB88-vdW": 1.37, "HSE06-D3(BJ)": 1.21, "ωB97M-V": 1.31, "spread": "0.16 eV (12%)"}, "vibrations": "calculated", "log10_rate_per_molecule_per_second": {"r²SCAN+rVV10": [-22.4, -17.4, -14.0], "rev-vdW-DF2": [-21.8, -16.9, -13.6], "optB88-vdW": [-22.5, -17.4, -14.0], "HSE06-D3(BJ)": [-22.2], "ωB97M-V": [-23.6, -18.4, -14.8]}, "notes_on_the_results": {"doubts": ["One of its bonds parts where no saddle was located, so its saddle is that of another stage."]}}, "notes_on_the_results": {"doubts": ["By r²SCAN+rVV10 this form wouldn't be taken up in 100 s at 100 Pa and then stay for a second, between 100 and 300 °C, so the layer may not form."]}}}, "precursor_on_a_full_layer": {"TiN(100)": {"cell": "1.78 nm², with 256 atoms in the slab and its layer, 2×2 k-points and a cutoff of 540 eV", "not_searched": ["The clean face's reaction Mo(CO)₆ → MoC₆O₆*, with new covalent bonds wasn't searched here."], "whole_molecule": {"held_by": "no bond or hydrogen bond, going by distances", "shortest_distances_Å": {"its C to an inhibitor's H": 2.79}, "height_of_its_Mo_above_the_undisturbed_layer's_highest_heavy_atom_Å": 4.1, "bader_charge_of_the_bound_molecule_e": -0.01, "binding_energy_eV": {"r²SCAN+rVV10": -0.35, "rev-vdW-DF2": -0.27, "optB88-vdW": -0.44, "spread": "0.17 eV (49%)"}, "vibrations": "estimated", "desorption": {"log10_rate_constant_per_second": {"r²SCAN+rVV10": ["at once", "at once", "at once"], "rev-vdW-DF2": ["at once", "at once", "at once"], "optB88-vdW": [12.5, "at once", "at once"]}}}}, "SiO₂": "It wasn't calculated, since this layer isn't shown to stay at any of these temperatures, by any of the methods."}, "precursor_on_a_layer_with_one_molecule_missing": {"TiN(100)": {"cell": "1.78 nm², with 248 atoms in the slab and its layer, 2×2 k-points and a cutoff of 540 eV", "not_searched": ["The clean face's reaction Mo(CO)₆ → MoC₆O₆*, with new covalent bonds wasn't searched here.", "The products of an attack at a lone pair of the inhibitor's O didn't keep their bonds as DFT relaxed them."], "whole_molecule": {"held_by": "no bond or hydrogen bond, going by distances", "shortest_distances_Å": {"its C to an inhibitor's H": 2.63}, "height_of_its_Mo_above_the_undisturbed_layer's_highest_heavy_atom_Å": 2.6, "bader_charge_of_the_bound_molecule_e": -0.02, "binding_energy_eV": {"r²SCAN+rVV10": -0.57, "rev-vdW-DF2": -0.45, "optB88-vdW": -0.71, "spread": "0.26 eV (46%)"}, "vibrations": "estimated", "desorption": {"log10_prefactor_per_second_at_250_C": 16.4, "log10_rate_constant_per_second": {"r²SCAN+rVV10": [11.0, 12.1, 12.7], "rev-vdW-DF2": [12.4, "at once", "at once"], "optB88-vdW": [9.3, 10.7, 11.6], "spread": [3.1, null, null]}}}, "fastest_reaction_by_r²SCAN+rVV10_at_250_C": {"equation": "Mo(CO)₆ → Mo(CO)₅* + CO*", "doubts": ["Some of these results are doubtful; see the notes after them."], "sort": "scission of its Mo–CO bond", "lengths_at_its_top_Å": {"Mo–C, parting": 2.49}, "reaction_energy_eV": {"r²SCAN+rVV10": 0.51, "rev-vdW-DF2": 0.69, "optB88-vdW": 0.33, "spread": "0.36 eV (71%)"}, "vibrations": "estimated", "log10_prefactor_per_second_at_250_C": 10.0, "notes_on_the_results": {"doubts": ["By r²SCAN+rVV10 at 250 °C its product mostly falls back, so its rate rests on the assumed further step, and would be higher if that is quicker, as when its parts move apart on the metal or one of them desorbs.", "Its product has a MoC₅O₅ with no bond to the face or the layer. Whether that would stay wasn't calculated."]}}}, "SiO₂": "It wasn't calculated, since this layer isn't shown to stay at any of these temperatures, by any of the methods."}, "comparison": {"about": "These are calculated steps on ideal slabs, and no forecast of whether or where a film grows, even where the methods agree. A rule that we built on such steps called 22 of 50 published cases of selective deposition rightly (44%), where always saying “no selectivity” gets 25. What follows comes from the same states as the rates above. The precursor's uptake is how often an empty site gains it for at least a second. Where the bound molecule stays that long, every collision is assumed to count, less any that a calculated saddle before that state turns back. Otherwise it's the collisions times the chance of its likeliest reaction that leaves its central atom there. It has a range where a product can fall back or carry that atom off, or where the whole molecule, if it ignored its neighbours, would fill most sites but leaves within a second, as the further step that uses that state up takes a second or no time. Where r²SCAN+rVV10 has a by-product leave within that second, its calculated exit is the further step, and gives no range. By our own criterion the inhibitor stays where a lone molecule takes the layer's form within 100 s at 100 Pa, and then can't return to the gas within a second. A form that loses an H to a metal, or an acidic one to a bare metallic nitride's N or a metal's adsorbed O (whose hop to the metal is assumed), stays instead unless it's over 0.2 eV uphill in free energy, with that H adsorbed or gone as H₂ at 0.1 Pa, and always where we lack the H's energy. The layer is then taken to be complete, unless heat removes one of its molecules, or takes one over the top of a scission on a metal (other than a β hydrogen's), within a second, which may only thin it, and the precursor then has no rate. Nor has it where a form that wouldn't last crosses such a top, or loses one of two fragments other than H, sooner than it returns to the gas. Otherwise, where no form stays the surface is taken to be clean, though a few molecules may still break there, and where only another form does, whose layer wasn't calculated, the precursor has no rate. A layer is full by our own cut-off on what a further molecule gains, and a missing molecule's site is as it was before the inhibitor came. Further bonds, cross-links and reactions of a molecule's leftover ligands are left out, and only a few sorts of loss were searched. A form that has given off a by-product is assumed not to return, though on a hydroxylated oxide it might, by taking a neighbouring OH's proton.", "the_inhibitor's_fate": {"TiN(100)": {"r²SCAN+rVV10": ["stays", "stays", "stays"], "rev-vdW-DF2": ["stays", "stays", "stays"], "optB88-vdW": ["stays", "stays", "stays"]}, "SiO₂": {"r²SCAN+rVV10": ["reacts too slowly to stay", "reacts too slowly to stay", "reacts too slowly to stay"], "rev-vdW-DF2": ["reacts too slowly to stay", "reacts too slowly to stay", "reacts too slowly to stay"], "optB88-vdW": ["reacts too slowly to stay", "reacts too slowly to stay", "reacts too slowly to stay"], "HSE06-D3(BJ)": ["reacts too slowly to stay", "reacts too slowly to stay", "reacts too slowly to stay"], "ωB97M-V": ["reacts too slowly to stay", "reacts too slowly to stay", "reacts too slowly to stay"]}}, "log10_of_the_precursor's_uptake_on_TiN(100)_over_that_on_SiO₂": {"without the inhibitor": {"r²SCAN+rVV10": [9.9, 8.8, 7.8], "rev-vdW-DF2": [11.5, "7.5 to 9.5", "3.9 to 7.8"], "optB88-vdW": [7.1, 6.4, "3.2 to 6.1"], "spread": [4.4, 3.1, 4.6]}}, "at_250_C": {"the inhibitor": "By r²SCAN+rVV10, on TiN(100) the inhibitor stays, and on SiO₂ it reacts too slowly to stay. On TiN(100) the layer's form lasts only if the H that it loses is carried off. On SiO₂ the inhibitor would react in about 10^2.5 s, so a longer dose or a slightly lower barrier would leave some of it.", "without the inhibitor": "By r²SCAN+rVV10, on TiN(100) the precursor is taken up by reacting (Mo(CO)₆ → Mo(CO)₅* + CO* (one of its paths)), at about 10^4 s⁻¹. On TiN(100) part of that reaction's way has no calculated top, so the rate may be too high. On SiO₂ the precursor is taken up by reacting (Mo(CO)₆ → Mo(CO)₅* + CO), at about 10^-5 s⁻¹. Its calculated uptake is at least tenfold faster on TiN(100) by all 3 methods."}}, "run_times": {"about": "Measured hours of all the calculations that this pair draws on, most of which other records share. A card is a GPU.", "programs": ["dft", "dft", "PET-MAD-S 1.6.0", "dft-python", "simple-dftd3 1.7"], "r²SCAN+rVV10": {"core_hours": 2943.0}, "rev-vdW-DF2": {"core_hours": 201.86}, "optB88-vdW": {"core_hours": 281.03}, "HSE06-D3(BJ)": {"core_hours": 0.34, "card_hours": 0.13}, "ωB97M-V": {"core_hours": 0.93, "card_hours": 0.26}, "searches, and other runs": {"core_hours": 1019.81, "card_hours": 0.28}}}